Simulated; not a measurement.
{"formula": "ZrCl2", "space_group": "R3m", "property": "relaxed structure and ground state", "method": {"name": "LDA", "program": "dft", "in_general": "The crystal is relaxed with density functional theory in a plane-wave PAW code, using LDA, the local density approximation, with spin. DFT starts from a learned potential's guess (PET-MAD or PET-OMat) where that lies near the starting structure, and from the starting structure too where the guess goes far. A few collinear magnetic orders are tried wherever a moment survives, and the relaxation keeps the starting symmetry unless such an order lowers it. All this is at 0 K, for perfectly ordered crystals, without zero-point energy, spin–orbit coupling, a Hubbard U or long-range dispersion forces.", "caveats": ["Its PAW files were made for PBE, and in tests two programs' LDA formation energies typically differed by 0.01 eV per atom, and by 0.02 in oxides."]}, "values": {"volume_Å3_per_atom": 20.2, "density_g_per_cm3": 4.44, "formation_energy_eV_per_atom": -1.998, "band_gap_eV": 0.79, "least_direct_gap_eV": 1.49, "magnetic_order": "none"}, "structure": {"cell": {"a": 3.335, "c": 18.876}, "sites": [["Zr", "3a", 0, 0, 0], ["Cl", "3a", 0, 0, 0.2444], ["Cl", "3a", 0, 0, 0.4222]], "relaxed_in": "LDA", "starting_structure": "a measured one from the Crystallography Open Database", "before_relaxation": {"space_group": "R3m", "cell": {"a": 3.382, "c": 19.38}, "sites": [["Zr", "3a", 0, 0, 0], ["Cl", "3a", 0, 0, 0.246], ["Cl", "3a", 0, 0, 0.421]]}}, "measured": ["Measured at an unlisted temperature: a = 3.382 Å and c = 19.380 Å (Vestnik Moskovskogo Universiteta, Khimiya 14, 67, 1973; COD 1530902). The relaxed volume is 5.3% smaller. In the measured cell, the relaxed fractional coordinates put every atom within 0.03 Å of its measured place."], "notes_on_the_results": {"notes": ["Relaxed ZrCl₂: space group R3m, 3 atoms in the primitive cell, 20.20 Å³ per atom, 4.44 g/cm³", "Neighbours: Zr has 6 Cl at 2.55 Å and 6 Zr at 3.33 Å [ZrCl₆ trigonal prism]. Cl1 has 3 Zr at 2.55 Å. Cl2 has 3 Zr at 2.55 Å.", "The strongest bonds, judged by their lengths, form layers, and the shortest contact between those is Cl–Cl at 3.51 Å.", "Formation energy: −1.998 eV per atom, from ω-Zr (space group P6/mmm; LDA puts this form 15 meV per atom lower than hcp Zr) and Cl₂ molecules.", "Magnetism: no moments. No lower state came from starting with parallel or opposed spins.", "Band gap (LDA): 0.79 eV, indirect, from a point near k = (0.33, 0.34, 0.5) to a point near k = (0.13, 0.13, 0). The least direct gap is 1.49 eV, at the zone-boundary point k = (0, 0, 1.5). Here k is in the reciprocal axes of the conventional cell."]}, "run_times": {"this_calculation": ["LDA single point, 4 runs: from 2 s (3 atoms, 108 k-points, light settings) to 6 s (3 atoms, 196 k-points, spin-polarised) on 4 vCPUs (Intel Xeon), summing to 16 s.", "LDA relaxation, 2 runs (3 atoms): 16 s (196 k-points, 7 steps) and 18 s (722 k-points, 4 steps) on 4 vCPUs (Intel Xeon).", "LDA single point with band energies, 3 runs (3 atoms, 400 k-points): from 2 s (bands at 26 k-points) to 7 s (bands at 215 k-points) on 4 vCPUs (Intel Xeon), summing to 11 s.", "Together these used 4.1 vCPU-minutes."]}}